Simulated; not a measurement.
{"formula": "ScFe2GeC", "space_group": "Cmcm", "property": "magnetocrystalline anisotropy and orbital moments", "method": {"name": "r²SCAN with spin–orbit coupling, in the projected form, by second variation, summed by tetrahedra, without the spins' canting", "program": "dft", "known_error": "On 20 ferromagnetic metals in our tests, given their measured structures and orders, it had the measured easy direction for 16 and the anisotropy constant within a factor of two for 10, but another order can reverse its sign. r²SCAN has no unique form for spins that can tilt. On 60 random magnets with small cells, in the DFT code but with smearing, older PAW data and coarser k-meshes, the spin–orbit part in its multicollinear form, which we trust less, differed from the projected form's by a median of 21%, and had the other sign for 6."}, "notes": ["The anisotropy is for 0 K, and includes the dipolar energy. We haven't tested the orbital moments against measurements.", "The remaining notes are on the crystal's structure and ground state.", "r²SCAN puts the magnetic metals Cr, Fe and Co too low in energy beside many of their compounds, so one that has been made can seem unstable, most of all where that element is among its competing phases.", "r²SCAN can give a metal moments that are too large, or that the real one lacks, and can choose the wrong order."], "values": {"anisotropy_constant_MJ_per_m3": 0.71, "anisotropy_energy_meV_per_magnetic_atom": 0.14, "easy_axis": "b", "hard_axis": "c", "direction_is_clear_of_the_k_point_error": true, "orbital_moments_μB": {"spins along b": {"Fe": 0.057}, "spins along a": {"Fe": 0.033}}}, "structure": {"cell": {"a": 3.405, "b": 10.878, "c": 7.05}, "sites": [["Sc", "4c", 0, 0.4693, 0.25], ["Fe", "8f", 0, 0.1603, 0.0504], ["Ge", "4c", 0, 0.7413, 0.25], ["C", "4a", 0, 0, 0]], "relaxed_in": "r²SCAN", "starting_structure": "a calculated one from the Alexandria database"}, "ground_state": {"method": "r²SCAN", "program": "dft", "energy_above_hull_meV_per_atom": 59, "magnetic_order": "antiferromagnetic"}, "notes_on_the_results": {"notes": ["In the calculated order, spins are parallel out to 3.41 Å, and opposed in all of the Fe–Fe pairs at 3.56 Å and in none at 4.24 Å. The real crystal's pattern can be another.", "Spin–orbit coupling is added to the collinear state by second variation. In r²SCAN the spin moments within atomic spheres are Fe ±1.79, Ge ±0.08 μB.", "The easiest direction is b. Spins along a cost 0.144 meV per magnetic atom more, and along c, the hardest, 0.321. The barrier between the first two is K = 0.71 MJ/m³, to within about 0.01 from the k-points and how they are summed.", "In meV per magnetic atom, the energy along a less that along b is made of +0.184 from spin–orbit coupling in second variation with smearing, +0.004 from removing the smearing and −0.044 from the dipolar fields between the atoms (without a sample's shape). Half the change in each element's spin–orbit energy is Sc +0.004, Fe +0.173, Ge +0.007, C −0.002. That splits what two elements cause together equally between them, and would add up to the first part if second order were exact.", "Orbital moments are means over a site's atoms, projected on orthogonalised (Löwdin) atomic orbitals, in second variation, and positive where parallel to the atom's spin.", "The dipolar part is summed over the spin density of the run without spin–orbit coupling. It leaves out each atom's field on itself, taking an atom to be all the points that lie nearest to it. With touching spheres as the atoms, it would be −0.053 meV per magnetic atom, in place of −0.044.", "In its projected form, r²SCAN sees the spin density only along the direction that is being tested, so a tilt of the spins away from that direction has no exchange field. Symmetry lets the spins cant when they lie along some of these directions. The projected form leaves out the energy of that canting, which can exceed the whole anisotropy, and reverse its sign.", "The finest k-mesh has 1,296 points. The directions' energies are summed on it by tetrahedra, which have no smearing but converge more slowly with the k-mesh. The density, the spin and orbital moments and the elements' shares have a Gaussian smearing of 0.1 eV. The PAW data and the cutoff, of 561 eV, are the defaults of the DFT code."]}, "run_times": {"this_property": ["r²SCAN single point (20 atoms, 162 k-points, spin-polarised): 21 s on 8 vCPUs (Intel Xeon).", "NumPy and SciPy, dipolar sum over the spin density: 6 s on 8 vCPUs (Intel Xeon).", "r²SCAN single point with force-theorem magnetic anisotropy, continued from the converged state (20 atoms, 162 k-points, 1,296-point k-mesh for the non-self-consistent bands, spin-polarised): 5.4 min on 8 vCPUs (Intel Xeon).", "Together these used 47 vCPU-minutes."]}}